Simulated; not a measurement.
{"formula": "YTaIr2Sb2", "space_group": "Pmn2_1", "property": "Mössbauer parameters", "of": {"nucleus": "121Sb"}, "method": {"name": "r²SCAN", "program": "dft", "known_error": "In our tests its isomer shifts missed 16 measured ones by 0.5 mm/s on average, and its quadrupole couplings missed 83 measured ones of various elements, three of them Sb's, by 10% in the median."}, "notes": ["The parameters are for atoms at rest. Velocities are for the γ ray of 37.13 keV. The coupling is eQVzz, for the ground level's tabulated quadrupole moment Q of −543 mb (Stone, IAEA, INDC(NDS)-0833, 2021). A site's number counts its element's sites in the structure's order.", "The isomer shift is against InSb, from the density at the nucleus by a straight line that is fitted to the measured shifts of 16 sites. In our tests that line put InSb itself at +0.47 mm/s, and not at zero. How well it ranks similar crystals hasn't been tested.", "Spin–orbit coupling is left out, which can move the gradients at and beside Ta, Ir and Sb. In our tests it moved some heavy elements' by next to nothing, and Bi's in Bi₂Se₃ by over half.", "Where the asymmetry is near 1, the signs and Vzz's axis say little.", "The remaining notes are on the crystal's structure and ground state.", "With spin–orbit coupling a gap in r²SCAN is usually too narrow, so it needn't be nearer the real one than the gap without."], "caution": "Some of these results are doubtful; see the notes after them.", "structure": {"cell": {"a": 4.49, "b": 9.041, "c": 6.354}, "sites": [["Y", "2a", 0, 0.1239, 0], ["Ta", "2a", 0, 0.6187, 0.0126], ["Ir", "2a", 0, 0.3914, 0.2748], ["Ir", "2a", 0, 0.8486, 0.2312], ["Sb", "2a", 0, 0.1287, 0.4956], ["Sb", "2a", 0, 0.627, 0.5206]], "relaxed_in": "r²SCAN", "starting_structure": "a calculated one from the Open Quantum Materials Database"}, "values": {"sites": {"Sb1": {"isomer_shift_mm_per_s": 2.18, "quadrupole_coupling_mm_per_s": 2.96, "Vzz_1e21_V_per_m2": -6.76, "asymmetry": 0.92, "Vzz_axis": "at 57° to its shortest bond (to Ir)"}, "Sb2": {"isomer_shift_mm_per_s": 2.62, "quadrupole_coupling_mm_per_s": 1.96, "Vzz_1e21_V_per_m2": 4.48, "asymmetry": 1.0}}, "mean_isomer_shift_mm_per_s": 2.4}, "ground_state": {"method": "r²SCAN", "program": "dft", "energy_above_hull_meV_per_atom": 16, "magnetic_order": "none"}, "notes_on_the_results": {"notes": ["At Sb2 the asymmetry is so near 1 that the quadrupole coupling and Vzz have no sign.", "By Löwdin's projections, Sb1's valence shell holds 1.52 s and 3.64 p electrons, of which the p orbital along the axis of Vzz holds 1.24 electrons, and the two across it 1.20 each on average; Sb2's valence shell holds 1.52 s and 3.58 p electrons, of which the p orbital along the axis of Vzz holds 1.20 electrons, and the two across it 1.19 each on average. These counts move charge from anions to cations, so they compare only between sites with like neighbours, and to about 0.03 electron. In our tests an imbalance of under 0.2 electron followed the gradient poorly. In a few test crystals an s electron was worth about −19 mm/s of shift, and a p electron +1.", "The remaining notes are on the crystal's structure and ground state.", "Without spin–orbit coupling, a narrow gap in r²SCAN of a compound of Sb, Te, Hg or Tl can be too wide as well as too narrow."]}, "run_times": {"this_property": ["r²SCAN single point with electric field gradients (12 atoms, 140 k-points): 30 s on 4 vCPUs (AMD EPYC).", "r²SCAN single point (12 atoms, 140 k-points): 34 s on 4 vCPUs (AMD EPYC).", "Together these used 4.3 vCPU-minutes."]}}